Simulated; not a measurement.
{"material": "amorphous SiO₂/largely crystalline HfO₂ with an oxide layer of 50% Al and 50% Na", "family": "dipole layers between amorphous silica and largely crystalline hafnia", "design": {"dopant": "Na", "codopant": "Al", "share": 50}, "added_cations_1e14_per_cm2": {"Al": 3.63, "Na": 3.63}, "method": "Learned potentials made this structure. NEP89 quenched the two films, and PET-MAD relaxed them, and then, with every mass set to 25 u, melted the middle of the stack at 5000 K, held it at 3200 K for 4.5 ps, cooled it to 1400 K in 9 ps and then to 100 K, and relaxed it. r²SCAN at 500 eV (PAW, Γ point, dipole correction) then relaxed it for up to 12 steps, towards 0.12 eV/Å. Atoms tagged 0 stayed where the potentials put them, and those tagged 2 moved as one body. The undoped stacks' and crystalline oxides' values were calculated beforehand in the DFT code, with the same PAW files. A threshold shift is the vacuum step of a blank, which is the same stack with a layer of HfO₂, less this stack's.", "check_against_measurements": "This method missed its check: for six elements, differences between mean shifts were 0.32 V off, where 0.25 was allowed and predicting no change gives 0.44. That supports a large change's direction, and not its size. The other quantities are unchecked. Measured with Al alone, in other stacks: +40 mV for each 10¹⁴/cm² (Suarez-Segovia et al., IEEE Electron Device Letters), and +0.12 V for 0.56 nm of its oxide (Zheng et al., IEEE Transactions on Electron Devices, 2022). No measured shift was compared for Na.", "limits": "There is no silicon channel, gate metal or fixed charge, and the layer was put at the interface by hand. The potentials have no explicit long-range electrostatics. PET-MAD's energies favour large dipoles more than r²SCAN's do, so it probably exaggerates differences between layers. The slab's free faces can set its gap. The melt's height is fixed by an assumed volume for each oxide, which the added thickness mostly repeats.", "note": "This is one small glass. Its step scatters from glass to glass by 0.6 to 1.2 V, depending on the layer, so only the mean of many is a prediction. A state's shares are as the DFT code divides it among the atoms, and another division would give other shares.", "zero_of_the_shifts": "The blank only adds HfO₂ to HfO₂, which should shift nothing, yet its vacuum step lies 0.26 ± 0.05 V from that of the stack with no layer, for an unknown cause. So the zero of these shifts is unsure by about that much, and those from the blank were mostly more negative than the measured ones.", "threshold_shift_of_all_cells_V": {"mean": -0.811, "standard_error": 0.077, "cells": 125, "mean_from_the_stack_with_no_layer": -0.545}, "r2SCAN": {"vacuum_step_hafnia_less_silica_eV": 0.248, "slab_gap_eV": 3.859, "highest_filled_state_shares": {"O": 0.95, "Si": 0.0, "Hf": 0.02, "Al": 0.03, "Na": 0.0}, "lowest_empty_state_shares": {"O": 0.68, "Si": 0.3, "Hf": 0.0, "Al": 0.0, "Na": 0.02}, "threshold_shift_V": -1.875, "largest_force_left_eV_per_angstrom": 0.091, "dopants": {"Al": {"effective_coordination_number": 3.94, "oxygen_bond_angstrom": 1.766, "share_of_its_oxygens_on_Si": 0.43, "share_of_its_oxygens_on_Hf": 0.57}, "Na": {"effective_coordination_number": 4.56, "oxygen_bond_angstrom": 2.404, "share_of_its_oxygens_on_Si": 0.64, "share_of_its_oxygens_on_Hf": 0.41}}, "Si_O_Si_bridges": 44, "oxygens_on_one_Si": 8, "O_O_bonds": 0}, "structure_from_the_learned_potentials": {"cell_angstrom": [10.5, 10.5, 28.0], "elements": "O O O Si O Si Si Si O O O O O O Si O Si Si O O O O O O Si O Si O O Si Si Si O Si O O O Si Si O O O O O O O O Si O O O Si O Si O O O O O O Si O Si O Si O Si O Si O Si O O O O O O O Hf O O O O O O Hf Hf Hf O Hf O Hf O O Hf O O O O O O O O O O Hf O O Hf O O O O Hf O Hf Hf O O O O Hf O Hf O O Hf O O O Hf Hf O O Hf Hf Hf Hf O Hf Hf O O Hf Al O Na Na O Al O O Al O O Na Na Al O O", "tags": "1010001111111110011110001100010101011111001110111010111000000010011100001121121121221222111112221212112112221122111122222121122111112122222122211111111111111111", "positions_angstrom": [[6.391, 8.226, 11.011], [4.009, 0.845, 5.69], [0.927, 10.396, 12.058], [4.506, 9.771, 5.805], [3.148, 3.468, 6.158], [2.521, 4.906, 6.754], [3.124, 5.392, 9.713], [9.35, 2.974, 9.183], [4.167, 8.472, 13.78], [9.556, 6.134, 10.852], [9.432, 1.639, 12.61], [0.785, 6.884, 12.637], [1.765, 6.174, 10.117], [8.262, 6.647, 13.23], [6.214, 1.053, 11.776], [4.399, 2.02, 8.05], [7.486, 9.611, 5.997], [4.428, 1.007, 9.478], [5.769, 10.458, 12.863], [2.983, 0.53, 10.172], [7.379, 0.285, 10.925], [7.993, 0.663, 5.855], [10.472, 0.589, 6.24], [8.596, 8.468, 5.582], [4.45, 10.04, 13.776], [6.962, 5.777, 10.913], [9.773, 7.464, 6.138], [3.448, 8.718, 5.094], [9.188, 4.302, 8.268], [2.32, 0.62, 11.718], [3.411, 1.947, 6.753], [8.342, 5.746, 11.871], [0.634, 7.739, 5.249], [1.481, 3.402, 11.03], [2.069, 1.305, 7.411], [3.321, 0.32, 12.917], [2.813, 5.655, 13.714], [7.709, 9.196, 10.937], [0.544, 6.806, 11.028], [8.384, 2.786, 10.437], [2.666, 6.396, 6.046], [0.243, 10.16, 8.635], [8.576, 8.932, 9.574], [2.874, 3.914, 10.335], [0.954, 4.464, 12.113], [9.349, 5.873, 6.065], [5.421, 10.177, 9.422], [1.242, 5.474, 13.416], [0.45, 8.227, 10.269], [8.902, 1.745, 8.134], [5.151, 1.766, 10.742], [9.834, 4.478, 6.779], [4.441, 6.053, 10.476], [8.392, 2.728, 12.106], [0.367, 2.944, 9.876], [1.863, 9.152, 6.934], [10.144, 7.732, 7.715], [6.03, 9.548, 5.224], [9.42, 3.087, 5.974], [0.948, 4.583, 6.928], [9.185, 1.55, 6.533], [3.348, 5.159, 8.111], [5.876, 6.845, 10.291], [7.209, 9.273, 7.559], [2.166, 7.961, 5.82], [6.849, 2.36, 12.504], [10.081, 8.701, 9.016], [8.562, 4.279, 12.485], [1.078, 0.036, 7.296], [4.611, 9.432, 7.403], [5.838, 8.989, 8.357], [5.655, 7.423, 8.746], [0.067, 2.779, 17.081], [3.732, 7.059, 16.123], [1.723, 4.347, 22.854], [4.614, 0.276, 15.217], [8.622, 9.451, 17.093], [4.162, 0.838, 22.904], [9.85, 0.749, 16.501], [8.386, 7.745, 18.906], [1.758, 2.6, 20.897], [0.96, 0.831, 19.211], [1.722, 0.847, 22.85], [6.975, 7.841, 22.854], [0.619, 9.532, 17.197], [5.6, 4.341, 21.38], [0.352, 4.344, 21.378], [8.268, 6.09, 22.478], [0.509, 4.352, 19.345], [7.134, 2.692, 18.695], [8.87, 6.681, 16.26], [1.804, 5.93, 18.793], [3.044, 7.562, 18.764], [4.165, 4.34, 22.904], [5.6, 0.839, 21.381], [9.413, 0.843, 22.906], [3.624, 9.821, 17.896], [1.76, 9.592, 20.896], [7.253, 8.42, 14.775], [9.416, 4.342, 22.904], [8.014, 4.483, 15.332], [0.568, 7.888, 19.266], [9.731, 2.595, 21.088], [2.955, 1.919, 17.312], [1.979, 2.194, 11.934], [8.266, 9.59, 22.48], [9.736, 9.595, 21.09], [4.483, 2.59, 21.091], [7.342, 9.777, 18.803], [2.835, 4.362, 18.303], [7.01, 6.092, 20.895], [9.734, 6.092, 21.085], [0.511, 6.112, 17.285], [7.115, 6.222, 15.172], [5.833, 7.834, 19.248], [9.67, 4.698, 16.375], [8.265, 2.592, 22.481], [4.485, 9.589, 21.088], [7.011, 9.586, 20.897], [6.975, 4.344, 22.851], [1.724, 7.84, 22.848], [4.659, 0.935, 17.128], [1.761, 6.088, 20.892], [9.88, 7.881, 17.539], [5.453, 5.898, 14.159], [4.485, 6.09, 21.088], [0.349, 0.845, 21.381], [5.839, 0.793, 19.196], [5.911, 2.506, 17.179], [5.962, 4.405, 19.286], [1.854, 9.502, 18.776], [1.553, 2.737, 18.587], [9.416, 7.84, 22.9], [9.789, 9.441, 14.41], [0.352, 7.841, 21.376], [5.603, 7.839, 21.381], [3.016, 6.089, 22.476], [3.015, 2.591, 22.479], [4.165, 7.839, 22.904], [7.174, 6.054, 18.777], [3.016, 9.588, 22.478], [7.008, 2.59, 20.898], [6.972, 0.84, 22.851], [4.601, 8.007, 17.582], [3.973, 6.839, 14.411], [0.464, 1.153, 14.93], [9.847, 0.558, 10.607], [4.719, 4.475, 17.18], [8.115, 0.878, 15.586], [10.387, 0.341, 13.496], [8.737, 8.989, 12.1], [8.375, 1.04, 18.549], [7.395, 9.808, 15.831], [6.178, 6.43, 17.041], [8.295, 4.423, 18.12], [5.019, 4.361, 12.503], [1.849, 2.773, 15.244], [8.668, 8.356, 13.693], [6.106, 9.634, 17.112], [0.434, 4.901, 14.689]]}, "structure_after_r2SCAN": {"cell_angstrom": [10.5, 10.5, 28.0], "elements": "O O O Si O Si Si Si O O O O O O Si O Si Si O O O O O O Si O Si O O Si Si Si O Si O O O Si Si O O O O O O O O Si O O O Si O Si O O O O O O Si O Si O Si O Si O Si O Si O O O O O O O Hf O O O O O O Hf Hf Hf O Hf O Hf O O Hf O O O O O O O O O O Hf O O Hf O O O O Hf O Hf Hf O O O O Hf O Hf O O Hf O O O Hf Hf O O Hf Hf Hf Hf O Hf Hf O O Hf Al O Na Na O Al O O Al O O Na Na Al O O", "tags": "1010001111111110011110001100010101011111001110111010111000000010011100001121121121221222111112221212112112221122111122222121122111112122222122211111111111111111", "positions_angstrom": [[6.462, 8.212, 10.991], [4.009, 0.845, 5.69], [0.992, 10.384, 11.942], [4.506, 9.771, 5.805], [3.148, 3.468, 6.158], [2.521, 4.906, 6.754], [3.246, 5.356, 9.714], [9.392, 2.969, 9.165], [4.372, 8.445, 13.608], [9.748, 6.077, 10.721], [9.548, 1.644, 12.556], [0.94, 6.893, 12.566], [1.958, 6.233, 10.098], [8.498, 6.678, 13.043], [6.322, 1.077, 11.642], [4.399, 2.02, 8.05], [7.486, 9.611, 5.997], [4.465, 1.023, 9.448], [5.885, 10.436, 12.669], [3.024, 0.546, 10.092], [7.459, 0.309, 10.755], [7.993, 0.663, 5.855], [10.472, 0.589, 6.24], [8.596, 8.468, 5.582], [4.598, 10.017, 13.613], [7.15, 5.79, 10.772], [9.773, 7.464, 6.138], [3.448, 8.718, 5.094], [9.188, 4.302, 8.268], [2.382, 0.599, 11.64], [3.411, 1.947, 6.753], [8.519, 5.732, 11.729], [0.634, 7.739, 5.249], [1.562, 3.363, 10.961], [2.069, 1.305, 7.411], [3.419, 0.25, 12.784], [3.061, 5.655, 13.484], [7.757, 9.213, 10.905], [0.698, 6.805, 10.964], [8.444, 2.778, 10.418], [2.666, 6.396, 6.046], [0.243, 10.16, 8.635], [8.605, 8.84, 9.554], [2.949, 3.864, 10.258], [1.084, 4.486, 11.995], [9.349, 5.873, 6.065], [5.43, 10.173, 9.414], [1.475, 5.48, 13.28], [0.55, 8.228, 10.222], [8.902, 1.745, 8.134], [5.231, 1.816, 10.661], [9.834, 4.478, 6.779], [4.605, 5.939, 10.454], [8.496, 2.726, 12.086], [0.428, 2.927, 9.814], [1.863, 9.152, 6.934], [10.144, 7.732, 7.715], [6.03, 9.548, 5.224], [9.42, 3.087, 5.974], [0.948, 4.583, 6.928], [9.185, 1.55, 6.533], [3.348, 5.159, 8.111], [5.987, 6.823, 10.26], [7.209, 9.273, 7.559], [2.166, 7.961, 5.82], [6.946, 2.348, 12.444], [10.114, 8.686, 9.018], [8.671, 4.286, 12.402], [1.078, 0.036, 7.296], [4.611, 9.432, 7.403], [5.838, 8.989, 8.357], [5.655, 7.423, 8.746], [0.378, 2.873, 16.874], [4.004, 7.05, 15.944], [2.081, 4.469, 22.577], [4.801, 0.311, 15.006], [8.925, 9.549, 16.881], [4.52, 0.96, 22.627], [10.146, 0.85, 16.384], [8.739, 7.817, 18.631], [2.116, 2.723, 20.62], [1.269, 0.944, 18.93], [2.08, 0.969, 22.573], [7.332, 7.964, 22.578], [0.935, 9.648, 16.94], [5.957, 4.464, 21.104], [0.709, 4.466, 21.101], [8.626, 6.212, 22.201], [0.847, 4.484, 19.062], [7.432, 2.798, 18.429], [9.172, 6.763, 15.989], [2.148, 6.049, 18.512], [3.391, 7.683, 18.542], [4.522, 4.462, 22.628], [5.957, 0.962, 21.105], [9.77, 0.965, 22.629], [3.943, 9.914, 17.639], [2.118, 9.714, 20.619], [7.498, 8.453, 14.595], [9.773, 4.464, 22.627], [8.305, 4.53, 15.175], [0.904, 8.004, 18.976], [10.089, 2.717, 20.811], [3.284, 2.033, 17.069], [2.058, 2.174, 11.887], [8.624, 9.712, 22.203], [10.094, 9.717, 20.814], [4.84, 2.712, 20.814], [7.649, 9.862, 18.539], [3.171, 4.477, 18.047], [7.367, 6.215, 20.618], [10.092, 6.215, 20.808], [0.834, 6.222, 17.016], [7.38, 6.247, 14.981], [6.189, 7.98, 18.967], [9.969, 4.77, 16.213], [8.622, 2.714, 22.204], [4.842, 9.711, 20.811], [7.368, 9.709, 20.62], [7.332, 4.466, 22.574], [2.082, 7.963, 22.571], [4.971, 1.034, 16.894], [2.118, 6.211, 20.615], [10.214, 7.979, 17.244], [5.71, 5.884, 13.968], [4.842, 6.212, 20.811], [0.706, 0.968, 21.104], [6.163, 0.912, 18.916], [6.236, 2.602, 16.893], [6.287, 4.514, 19.009], [2.175, 9.615, 18.513], [1.888, 2.858, 18.35], [9.774, 7.962, 22.624], [10.098, 9.347, 14.285], [0.709, 7.963, 21.099], [5.96, 7.962, 21.104], [3.373, 6.211, 22.2], [3.372, 2.714, 22.202], [4.522, 7.961, 22.628], [7.513, 6.16, 18.531], [3.374, 9.711, 22.202], [7.366, 2.713, 20.621], [7.329, 0.963, 22.574], [4.913, 8.098, 17.33], [4.224, 6.81, 14.235], [0.729, 1.174, 14.77], [9.871, 0.559, 10.583], [5.025, 4.551, 16.906], [8.47, 0.918, 15.306], [10.527, 0.335, 13.425], [8.825, 9.131, 12.044], [8.694, 1.16, 18.26], [7.724, 9.871, 15.591], [6.473, 6.506, 16.817], [8.631, 4.519, 17.919], [5.235, 4.294, 12.413], [2.124, 2.784, 15.042], [8.931, 8.342, 13.561], [6.414, 9.74, 16.846], [0.733, 4.874, 14.556]]}, "run_times": ["melt and quench of 2 cells with the learned potential PET-MAD, 64 runs (160 atoms): 2,497 to 6,176 s each on 4 vCPUs (AMD EPYC, Intel Xeon).", "r²SCAN relaxation, 125 runs (160 atoms): 102 to 936 s each on 16 vCPUs (AMD EPYC, Intel Xeon).", "HSE06 single point, 4 runs (160 atoms): 386 to 855 s each on 16 vCPUs (AMD EPYC, Intel Xeon)."]}